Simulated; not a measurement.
{"series": "Capture at the levels of C_O–Y_Al in α-Al₂O₃", "what_changes": "the charge", "about": "These values are gathered from the members' own records, and the series may have further members that aren't given here. A pair of members is compared in the methods that have both. The methods disagree on it if two put it in opposite orders, each by more than any stated margin, and it's otherwise too close to tell if one is within that margin. Signs are counted likewise. A percentage is null where the mean size is within the margin. Agreement between methods doesn't show that they're right.", "quantities": [{"quantity": "the level above the valence band, in eV", "methods_and_checks": ["DFT, in supercells of 120 to 224 sites, with the screened hybrid HSE06, r²SCAN with 1/ε∞ of exact exchange (DD-r²SCAN), the middle-range hybrid HISS and plain r²SCAN. Each has its own band edges and its own curves, along the line between the two charges' minima. A small v is a vacancy. HSE06's levels passed their lab check, missing 55 measured ones, mostly in Si, Ge and GaN, by 0.13 eV on average (10% of the gap), while HISS's and r²SCAN's failed it. HSE06's differences within a host missed by 0.14 eV, nearly their own mean size, its only three in oxides were about 0.4 eV too shallow, and no gate oxide or silicon nitride was checked."], "members": [{"member": "(+1/0)", "note": "Its own record has further notes. The search for starts, in HSE06 or r²SCAN, met a state well under its own lowest C_O–Y_Al(+1), at this charge or another, in which the host had rearranged further or another defect had formed. That state wasn't taken as a start.", "HSE06": 3.12, "DD-r²SCAN": 3.98, "HISS": 3.64, "r²SCAN": 2.17}, {"member": "(0/-1)", "note": "Its own record has further notes.", "HSE06": 3.91, "DD-r²SCAN": 5.07, "HISS": 4.61, "r²SCAN": 3.18}], "agreement": {"margin": 0.03, "all methods": {"on_each_member's_sign": {"agree": 2, "disagree": 0}, "on_each_pair's_order": {"disagree": 0}}, "DD-r²SCAN against HSE06": {"on_each_member's_sign": {"agree": 2, "disagree": 0}, "on_each_pair's_order": {"disagree": 0}, "mean_difference": 1.01, "mean_absolute_difference_as_percent_of_the_mean_size": 28.7, "mean_absolute_difference_in_changes_between_members_as_percent_of_their_mean_size": 38.0}, "HISS against HSE06": {"on_each_member's_sign": {"agree": 2, "disagree": 0}, "on_each_pair's_order": {"disagree": 0}, "mean_difference": 0.61, "mean_absolute_difference_as_percent_of_the_mean_size": 17.4, "mean_absolute_difference_in_changes_between_members_as_percent_of_their_mean_size": 22.8}, "r²SCAN against HSE06": {"on_each_member's_sign": {"agree": 2, "disagree": 0}, "on_each_pair's_order": {"disagree": 0}, "mean_difference": -0.84, "mean_absolute_difference_as_percent_of_the_mean_size": 23.9, "mean_absolute_difference_in_changes_between_members_as_percent_of_their_mean_size": 27.8}}}, {"quantity": "the mean of the two charges' relaxation energies, in eV", "methods_and_checks": ["DFT, in supercells of 120 to 224 sites, with the screened hybrid HSE06, r²SCAN with 1/ε∞ of exact exchange (DD-r²SCAN), the middle-range hybrid HISS and plain r²SCAN. Each has its own band edges and its own curves, along the line between the two charges' minima. A small v is a vacancy. These missed their lab check: 20 in HSE06, mostly in GaN, were too large by 0.17 eV on average (53% of their mean), as an offset and not a factor, though changes within a host were good to 28%."], "members": [{"member": "(+1/0)", "note": "Its own record has further notes.", "HSE06": 3.33, "DD-r²SCAN": 3.56, "HISS": 3.66, "r²SCAN": 3.08}, {"member": "(0/-1)", "note": "Its own record has further notes.", "HSE06": 1.38, "DD-r²SCAN": 1.47, "HISS": 1.48, "r²SCAN": 1.34}], "agreement": {"margin": 0.03, "all methods": {"on_each_member's_sign": {"agree": 2, "disagree": 0}, "on_each_pair's_order": {"disagree": 0}}, "DD-r²SCAN against HSE06": {"on_each_member's_sign": {"agree": 2, "disagree": 0}, "on_each_pair's_order": {"disagree": 0}, "mean_absolute_difference_as_percent_of_the_mean_size": 6.8, "mean_absolute_difference_in_changes_between_members_as_percent_of_their_mean_size": 7.2}, "HISS against HSE06": {"on_each_member's_sign": {"agree": 2, "disagree": 0}, "on_each_pair's_order": {"disagree": 0}, "mean_difference": 0.215, "mean_absolute_difference_as_percent_of_the_mean_size": 9.1, "mean_absolute_difference_in_changes_between_members_as_percent_of_their_mean_size": 11.8}, "r²SCAN against HSE06": {"on_each_member's_sign": {"agree": 2, "disagree": 0}, "on_each_pair's_order": {"disagree": 0}, "mean_difference": -0.145, "mean_absolute_difference_as_percent_of_the_mean_size": 6.2, "mean_absolute_difference_in_changes_between_members_as_percent_of_their_mean_size": 10.8}}}, {"quantity": "the classical barrier to capturing an electron, in eV, where the level is in the gap and the curves give one under 2.5", "methods_and_checks": ["DFT, in supercells of 120 to 224 sites, with the screened hybrid HSE06, r²SCAN with 1/ε∞ of exact exchange (DD-r²SCAN), the middle-range hybrid HISS and plain r²SCAN. Each has its own band edges and its own curves, along the line between the two charges' minima. A small v is a vacancy. These missed their lab check: half of 16 in HSE06 were 0.12 to 2.3 eV where the measured activation energy is under 0.09, so a high one doesn't show that the real capture is slow."], "members": [{"member": "(+1/0)", "note": "Its own record has further notes. HSE06's, HISS's and r²SCAN's rest on an extended curve.", "HSE06": 0.0, "HISS": 0.01, "r²SCAN": 0.02}, {"member": "(0/-1)", "note": "Its own record has further notes. DD-r²SCAN's rests on an extended curve."}]}, {"quantity": "the classical barrier to capturing a hole, in eV, where the level is in the gap and the curves give one under 2.5", "methods_and_checks": ["DFT, in supercells of 120 to 224 sites, with the screened hybrid HSE06, r²SCAN with 1/ε∞ of exact exchange (DD-r²SCAN), the middle-range hybrid HISS and plain r²SCAN. Each has its own band edges and its own curves, along the line between the two charges' minima. A small v is a vacancy. These missed their lab check: half of 16 in HSE06 were 0.12 to 2.3 eV where the measured activation energy is under 0.09, so a high one doesn't show that the real capture is slow."], "members": [{"member": "(+1/0)", "note": "Its own record has further notes. HSE06's is not found, as the level stops moving."}, {"member": "(0/-1)", "note": "Its own record has further notes. HSE06's and HISS's rest on an extended curve."}]}]}